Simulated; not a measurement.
{"formula": "Ba2Sr2Mg3", "space_group": "R-3m", "property": "electric field gradients and quadrupole couplings", "method": {"name": "r²SCAN", "program": "dft", "known_error": "In our tests on 74 crystals, 83 quadrupole couplings of various elements lay typically 10% from the measured ones, and within 25% four times in five, though small ones can be far off."}, "notes": ["The gradients are for atoms at rest. Vzz is the tensor's principal value of largest size. A coupling is the size of eQVzz/h, for the isotope's tabulated quadrupole moment Q (Stone, IAEA, INDC(NDS)-0833, 2021). A site's number counts its element's sites in the structure's order."], "caution": "Some of these results are doubtful; see the notes after them.", "structure": {"cell": {"a": 6.142, "c": 28.797}, "sites": [["Ba", "6c", 0, 0, 0.3805], ["Sr", "6c", 0, 0, 0.1268], ["Mg", "3a", 0, 0, 0], ["Mg", "6c", 0, 0, 0.2528]], "relaxed_in": "r²SCAN", "starting_structure": "a calculated one from the Alexandria database"}, "values": {"sites": {"Ba": {"Vzz_1e21_V_per_m2": 4.57, "asymmetry": 0.0, "isotope": "137Ba", "quadrupole_coupling_size_MHz": 26.1, "highest_NQR_line_MHz": 13.0}, "Sr": {"Vzz_1e21_V_per_m2": -3.18, "asymmetry": 0.0, "isotope": "87Sr", "quadrupole_coupling_size_MHz": 23.4, "highest_NQR_line_MHz": 3.9}, "Mg1": {"Vzz_1e21_V_per_m2": -0.04}, "Mg2": {"Vzz_1e21_V_per_m2": 0.08, "asymmetry": 0.0, "Vzz_axis": "along c (along its bonds to Ba and Sr)", "isotope": "25Mg", "quadrupole_coupling_size_MHz": 0.374, "highest_NQR_line_MHz": 0.112}}}, "ground_state": {"method": "r²SCAN", "program": "dft", "energy_above_hull_meV_per_atom": 106, "magnetic_order": "none"}, "notes_on_the_results": {"notes": ["At Ba and Sr, a coarser mesh of k-points may change the gradient by up to a quarter, or by 0.04 × 10²¹ V/m² where it is small.", "At Mg1 the asymmetry comes out as 0.00, with Vzz along c (towards a neighbouring Sr), and 25Mg's coupling and highest NQR line as 0.177 and 0.053 MHz. Only Vzz is given as a value, and it shows only that the gradient is near zero, since in a metal so small a one may be mostly the k-mesh's noise."]}, "run_times": {"this_property": ["r²SCAN single point with electric field gradients, 2 runs (7 atoms): 6 s (784 k-points) and 12 s (1,372 k-points) on 16 vCPUs (AMD EPYC)."]}}